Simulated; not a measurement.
{"material": "amorphous Fe₇₆Y₁₀Co₈B₆", "nominal_atomic_percent": {"B": 6.0, "Co": 8.0, "Fe": 76.0, "Y": 10.0}, "how_its_cells_were_made": "The learned potential PET-OMat-S 1.0 cooled 4 melts of about 100 atoms (starting temperature 3200 to 3800 K) at 89 to 100 K/ps, with its pressure corrected to DFT's, to 45% of their starting temperature, and then to 300 K in a few ps. VASP, in r²SCAN at one k-point, with collinear spin from a ferromagnetic start, then relaxed each glass's atoms and volume at 0 K. So fast a quench leaves more disorder than a real glass has, and the composition may really crystallise or unmix.", "cell": "Number 2 of 3. One cell's values scatter about the glass's.", "atoms_in_the_cell": {"B": 6, "Co": 8, "Fe": 76, "Y": 10}, "structure": {"method": "A learned potential's quench, relaxed in r²SCAN by VASP.", "cubic_cell_side_angstrom": 11.0, "positions_angstrom": {"B": [[8.3, 0.41, 6.36], [10.06, 10.92, 8.78], [4.16, 2.36, 10.05], [1.57, 3.92, 0.37], [3.12, 0.09, 10.61], [10.77, 8.1, 6.84]], "Co": [[5.42, 6.99, 6.18], [0.06, 8.7, 4.71], [2.73, 5.7, 9.84], [3.75, 4.12, 0.57], [2.42, 1.21, 9.21], [8.96, 8.83, 1.06], [3.54, 5.5, 3.14], [9.12, 5.19, 10.01]], "Fe": [[6.78, 9.66, 0.72], [0.85, 0.18, 7.97], [10.18, 7.52, 10.32], [8.18, 5.72, 3.64], [8.58, 9.9, 4.93], [10.83, 3.23, 3.61], [9.07, 2.18, 5.12], [1.56, 2.41, 7.45], [8.81, 4.07, 7.54], [5.0, 4.32, 9.47], [5.36, 5.16, 4.82], [10.87, 4.67, 1.47], [2.95, 9.52, 4.28], [0.43, 2.16, 1.6], [0.48, 5.48, 10.28], [9.62, 6.5, 7.92], [7.68, 0.92, 10.9], [3.17, 10.88, 1.69], [7.55, 7.57, 10.37], [5.17, 2.51, 5.71], [1.62, 9.12, 6.6], [2.67, 2.62, 5.04], [8.15, 0.52, 8.47], [2.03, 1.23, 3.1], [9.94, 1.75, 7.33], [4.01, 9.36, 10.91], [9.01, 6.25, 1.22], [4.38, 11.0, 8.85], [5.9, 2.85, 0.34], [6.89, 5.19, 0.11], [6.95, 0.88, 4.64], [1.07, 9.77, 2.85], [7.03, 7.43, 2.01], [5.88, 0.26, 6.85], [4.72, 7.48, 3.67], [0.18, 7.63, 1.59], [4.88, 9.51, 2.37], [6.02, 1.68, 9.11], [4.14, 2.44, 7.86], [7.05, 7.61, 4.54], [2.47, 9.64, 8.89], [5.61, 9.51, 4.94], [9.31, 7.32, 5.5], [9.22, 8.11, 3.22], [8.85, 9.71, 9.94], [10.99, 8.97, 8.71], [1.31, 7.05, 8.21], [7.51, 5.86, 6.25], [1.56, 4.86, 4.33], [7.25, 3.67, 4.87], [7.62, 3.32, 9.54], [1.87, 7.76, 10.53], [7.1, 5.79, 8.71], [7.14, 9.63, 3.11], [1.96, 5.88, 1.38], [7.34, 2.19, 6.99], [9.92, 10.03, 6.86], [3.02, 0.55, 6.66], [6.09, 5.21, 2.5], [6.01, 4.22, 7.24], [0.32, 4.64, 8.0], [10.6, 6.09, 3.48], [3.15, 7.43, 5.65], [2.63, 1.96, 0.53], [0.32, 3.44, 5.9], [2.08, 3.6, 2.39], [4.13, 9.47, 6.74], [9.61, 4.86, 5.4], [4.27, 0.49, 4.53], [0.63, 6.42, 5.96], [6.51, 0.76, 2.13], [6.41, 10.06, 9.47], [5.07, 0.59, 0.23], [1.77, 7.29, 3.7], [2.4, 3.52, 9.49], [2.7, 8.4, 1.81]], "Y": [[8.35, 3.3, 1.93], [4.72, 2.73, 2.91], [4.55, 7.5, 8.65], [7.55, 8.66, 7.37], [9.41, 0.2, 2.5], [4.68, 6.8, 0.7], [0.64, 10.38, 0.09], [0.5, 0.55, 5.17], [10.54, 2.51, 9.96], [3.13, 4.89, 6.89]]}}, "density": {"method": "The volume that VASP's r²SCAN gave after the learned potential's quench.", "known_error": "Against 31 measured amorphous metals it was 3% high on average, and its root-mean-square error in a change was 9%.", "g_per_cm3": 7.07}}